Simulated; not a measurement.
{"formula": "Ta2O5", "space_group": "C2/c", "property": "point defect", "of": {"defect": "interstitial Pt"}, "method": {"name": "DD-RSH-CAM supercell at one k-point, with the atoms relaxed from where r²SCAN left them after a search in PBEsol, and corrected for its size, with r²SCAN's changes of energy in a larger supercell of 168 atoms", "program": "VASP 6.6.1, with our DFT code for the band gap and the permittivities, and pydefect 0.10.1 for the correction", "known_error": "Only four levels of V to Ni in semiconductors were checked, which were 0.5 eV from measured ones on average and up to 1.2; those tests had no larger supercell, no relaxation in the hybrid and no 4d or 5d guest. This method failed a later check on impurities of many sorts, though it would have passed without the cases in Ge. It missed 6 of 24 measured levels, and we allowed at most a fifth. With each missed one put at a band edge, it was off by 19% of the gap on average, and a guess of mid-gap by 28%. That leaves out 82 more, which it hadn't settled or hadn't been run for. Of the 17 in hosts other than Ge it missed 3, and was off by 14%, against that guess's 25%."}, "notes": ["Charges from +5 to 0 were calculated, in a supercell of 70 atoms whose images lie 9.7 Å apart. There, at one mean-value k-point, away from Γ, VASP relaxed 31 defect structures with PBEsol, and then, with r²SCAN, the best at each charge that the defect held. A relaxation stops, often at its first step in the second functional, once it is predicted to gain under 4 meV more in the first or 8 meV in the second, and that gain is counted. One that runs out of steps may have up to 50 meV left. The size correction (after Kumagai and Oba) uses a static permittivity of 20 to 47 by axis.", "VASP then relaxed the perfect cell and six of the defect's structures in DD-RSH-CAM, on the same lattice. The perfect cell's atoms moved by up to 0.07 Å, which gained 0.40 eV, and the defect's structures were given the same moves beforehand. The valence-band top is the perfect cell's highest level, moved by r²SCAN's step from its k-point to the true top. The gap of 5.71 eV is DD-RSH-CAM's by our DFT code on r²SCAN's structure, plus the 0.03 eV by which relaxing widened it at the cell's k-point. These values leave out spin–orbit coupling, which narrows the ground state's gap by 0.04 eV. DD-RSH-CAM's share of exact exchange falls from 100% at short range to 20% at long range, which is the inverse of the crystal's electronic permittivity, and is half way between at 0.3 Å. Where a band edge is made of d levels whose shell isn't full, DD-RSH-CAM's gap can be far too wide: by 1 to 3 eV in the monoxides from MnO to NiO (Liu et al., 2020, J. Phys.: Condens. Matter 32, 015502). In our tests it is 0.7 eV too wide in TiO₂, whose shell is empty, and in LiCoO₂, whose cobalt has no moment, it is 6.5 eV where HSE06 gives 4.2.", "No charge more positive than +5 was calculated, though it may reach one, so a level may be missing. Each charge's spin was chosen at a k-point that splits degenerate levels, and in PBEsol unless another came close there, so a higher one may be the true one. Only its likeliest places were calculated, so a lower one may have been missed. Only the nearest neighbours are listed, so longer bonds may be left out.", "Spin–orbit coupling is left out, though it is strong in the 5d shell of Pt, so any level or spin that involves that shell is less sure.", "The remaining notes are on the crystal's structure and ground state.", "In a wide-gap oxide of Ti, V, Nb, Ta, Mo or W, the gap in r²SCAN is typically 0 to 15% below the measured edge of absorption, by our tests."], "caution": "Some of these results are doubtful; see the notes after them.", "values": {"host_band_gap_eV": 5.71, "stable_charges": [5, 4, 2, 0], "further_charges_may_be_stable": true, "transition_levels": [{"charges": "+5/+4", "above_valence_band_eV": 0.86, "below_conduction_band_eV": 4.84}, {"charges": "+4/+2", "above_valence_band_eV": 3.02, "below_conduction_band_eV": 2.69}, {"charges": "+2/0", "above_valence_band_eV": 3.51, "below_conduction_band_eV": 2.2}]}, "structure": {"cell": {"a": 12.82, "b": 4.867, "c": 5.534, "beta": 103.83}, "sites": [["Ta", "8f", 0.1403, 0.2463, 0.2653], ["O", "4e", 0, 0.1032, 0.25], ["O", "8f", 0.1103, 0.4452, 0.975], ["O", "8f", 0.2049, 0.0707, 0.6276]], "relaxed_in": "r²SCAN", "starting_structure": "a calculated one from the Open Quantum Materials Database"}, "ground_state": {"method": "r²SCAN", "program": "our DFT code", "energy_above_hull_meV_per_atom": 0, "magnetic_order": "none"}, "notes_on_the_results": {"notes": ["With r²SCAN, VASP also relaxed the states that are stable or nearly so in a larger supercell, of 168 atoms whose images lie 12.8 Å apart, and corrected them likewise. That changed their energies by +0.41 eV at +5, +0.21 eV at +4, +0.07 eV at +3, −0.03 eV at +2, −0.02 eV at +1 and +0.01 eV at 0. DD-RSH-CAM wasn't run in that cell, and its energies at those charges are given the same changes. A still larger cell might move a level by up to as much again, either way.", "As the Fermi level rises through the gap, the defect's charge goes from +5 to +4, then +2, then 0. (+5/+4) lies 0.86 eV above the valence-band top and 4.84 eV below the conduction-band bottom. (+4/+2) lies 3.02 eV above the valence-band top and 2.69 eV below the conduction-band bottom. It takes more than one electron at once (negative U), and there the charge +3 lies 0.10 eV higher. (+2/0) lies 3.51 eV above the valence-band top and 2.20 eV below the conduction-band bottom. It takes more than one electron at once (negative U), and there the charge +1 lies 0.37 eV higher. No negative state was found to be stable in the gap.", "Counting from the valence-band top, the study from r²SCAN's energies, in HSE06's gap of 4.7 eV, has (+5/+4) at 0.40 eV; (+4/+2) at 2.46 eV; (+2/0) at 2.76 eV. That puts (+5/+4) 4.29 eV, (+4/+2) 2.24 eV and (+2/0) 1.94 eV below HSE06's conduction-band bottom.", "At a charge of +4, it has 6 O at 1.94 to 2.01 Å. At a charge of +5, with one unpaired electron and 74% of the atoms' spin on one O, it has 6 O at 1.94 to 2.00 Å. At a charge of +2, it has 4 O at 1.98 to 2.04 Å. At a charge of 0, it has 2 O at 1.96 to 1.99 Å.", "The defect's own relaxation in DD-RSH-CAM gained 0.39 eV at +5, 0.15 eV at +4, 0.11 eV at +3, 0.11 eV at +2, 0.12 eV at +1 and 0.13 eV at 0.", "The following capture's numbers are only for information, and aren't settled, since one of its two states isn't counted as stable. At a charge of +2 the defect can capture a hole from the valence-band top, which frees 2.92 eV. The atoms then move, by 3.8 amu^½ Å in mass-weighted distance, and give 1.49 eV to phonons, so the emission peaks at 1.43 eV. Of that relaxation, 0.44 eV is the correction for the cell's size, mostly for the ions' polarisation beyond it. The motion and its forces are only those within the cell. By the forces that set off that motion, the phonons' mean energy is 50 meV, and so the Huang–Rhys factor is 30. That makes the band 0.64 eV wide at half its height in the cold, and 0.74 eV at 300 K. The two states' parabolas cross 0.34 eV up, which is the classical barrier to capture without light. Any error in DD-RSH-CAM's gap passes into these energies. This capture is at the level (+3/+2), 2.92 eV above the valence-band top and 2.79 eV below the conduction-band bottom. That isn't among the levels above, since the state at a charge of +3 misses being stable by 0.10 eV where it comes nearest. In that state, with one unpaired electron and 58% of the atoms' spin on one Pt, it has 6 O at 1.98 to 2.29 Å.", "Where Pt has a partly filled d or f shell, its levels are less sure, since its starting structures and spins come from semilocal functionals, and a hybrid too can misplace such a shell. No run was made at a negative charge, since the search stops where PBEsol shows no level of the defect's own for more electrons, so such a state isn't ruled out. At a charge of +5 the correction for the cell's size is 2.5 eV. It takes the charge as a point, and hasn't been tested here at so high a charge, so what rests on that state is less sure than usual.", "In the study in r²SCAN, the last hole at a charge of +5 is bound hardly more deeply, if at all, than one that traps itself in the perfect crystal, which gains 0.51 eV with its self-interaction avoided. So it may belong or pass to the host, and that charge may not be stable.", "The functionals r²SCAN, HSE06 and DD-RSH-CAM agree that this defect can turn positive (a donor level), and that it is stable at a charge of +5, +4, +2 and 0. A level counts here however deep it is, and needn't dope the crystal. Further charges may be stable in each. Of the levels that can be compared, (+5/+4) differs most: r²SCAN, HSE06 and DD-RSH-CAM put it 9%, 2% and 15% of the way up their gaps, and differ by 13% of the gap. These results aren't independent: each hybrid starts from r²SCAN's structures and spins and tries no other charge, and r²SCAN takes HSE06's band edges.", "Across a series of dopants between the atoms in this crystal, r²SCAN, HSE06 and DD-RSH-CAM mostly agree on the trend of the levels that all three give as values. Among 7 dopants, 13 pairs of those levels have the same charges and lie at least 5% of the gap apart in some functional, and all three put 11 of these pairs in the same order. That leaves out any level that one of them doesn't settle, on which they may agree less. On whether a dopant can turn positive, negative, both or neither anywhere in the gap, they agree for 6 of the 6 whose stable charges all three give."]}, "run_times": {"this_property": ["Our DFT code, r²SCAN DFPT permittivity and Born charges with their ground state (14 atoms, 60 k-points, further k-points of its own for the field's response): 9 s on 16 vCPUs (Intel Xeon).", "Our DFT code, RPA@r²SCAN dielectric matrix at one q-point with its ground state (14 atoms, 6 k-points, 699 empty bands, 150 eV screening cutoff): 12 s on 16 vCPUs (AMD EPYC).", "Our DFT code, DD-RSH-CAM single point (14 atoms, 36 k-points): 28 s on 16 vCPUs (AMD EPYC).", "Our DFT code, DD-RSH-CAM's screened stand-in single point with band energies (14 atoms, 36 k-points, bands at 7 k-points): 66 s on 16 vCPUs (AMD EPYC).", "Our DFT code, r²SCAN single point (14 atoms, 60 k-points): 4 s on 4 vCPUs (AMD EPYC).", "Our DFT code, HSE06 single point with band energies (14 atoms, 36 k-points, bands at 7 k-points): 61 s on 16 vCPUs (AMD EPYC).", "Our DFT code, r²SCAN single point with band energies (14 atoms, 120 k-points, bands at 4 k-points): 8 s on 4 vCPUs (AMD EPYC).", "Our DFT code, r²SCAN DFPT Γ-point phonons, permittivity and Born charges with their ground state (14 atoms, 60 k-points, further k-points of its own for the field's response): 23 s on 16 vCPUs (AMD EPYC).", "pydefect, finite-size charge corrections, 40 runs: 2 to 4 s each on 4 vCPUs (AMD EPYC), summing to 92 s.", "Its runs, timed or not, include those on the perfect crystal, and the semilocal search for the defect's structures."]}}